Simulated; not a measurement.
{"formula": "Tl2NbCl6", "space_group": "I4/mmm", "property": "refractive index and optical absorption", "method": {"name": "r²SCAN+rVV10 by independent particles, moved to HSE06's gap, without excitons, local fields, phonons or spin–orbit coupling", "program": "dft", "known_error": "We have no test on magnets, and in our tests on 54 other crystals with direct gaps over 1.2 eV, it missed the refractive index measured below the gap by 3% on average."}, "notes": ["Spin–orbit coupling, which is left out, may change the gap and this spectrum.", "The onsets share the error of HSE06's gap. In our one test on a magnet of a 4d or 5d metal HSE06's gap was about 2 eV wider than the measured one, and in 44 magnetic insulators of 3d metals it missed by 0.7 eV on average.", "The remaining notes are on the crystal's structure and ground state.", "Without a U, the gap in r²SCAN+rVV10 of a compound with moments on an open d shell can be several times too narrow.", "r²SCAN+rVV10 can choose the wrong magnetic order, or give one to a crystal that really has none."], "caution": "Some of these results are doubtful; see the notes after them.", "values": {"refractive_index_at_long_wavelengths": 2.06, "electronic_permittivity": 4.23, "refractive_index_at_589_nm": 2.13, "refractive_index_at_589_nm_by_polarisation": {"across c": 2.09, "along c": 2.19}, "birefringence_at_long_wavelengths": 0.075, "birefringence_at_589_nm": 0.091, "abbe_number": null, "onset_of_direct_absorption_at_1_per_μm_eV": 2.99, "onset_above_band_gap_eV": 1.55, "onset_of_direct_absorption_at_10_per_μm_eV": 4.31, "direct_absorption_at_589_nm_per_μm": 0, "efficiency_of_an_ideal_solar_cell_0.5_μm_thick_by_direct_absorption_percent": 1.5}, "structure": {"cell": {"a": 7.169, "c": 9.247}, "sites": [["Tl", "4d", 0, 0.5, 0.25], ["Nb", "2a", 0, 0, 0], ["Cl", "4e", 0, 0, 0.256], ["Cl", "8h", 0.2407, 0.2407, 0]], "relaxed_in": "r²SCAN+rVV10", "starting_structure": "a calculated one, made by putting other elements into a structure from the Materials Project or the Crystallography Open Database and relaxing it with the learned potential PET-OMat"}, "ground_state": {"method": "r²SCAN+rVV10", "program": "dft", "energy_above_hull_meV_per_atom": 0, "magnetic_order": "antiferromagnetic"}, "notes_on_the_results": {"notes": ["Every transition is moved up by 1.16 eV, which makes the least direct gap 1.61 eV, as in HSE06. The band gap in HSE06 is 1.44 eV, and without phonons nothing is absorbed between the two.", "The transition across r²SCAN+rVV10's least direct gap is forbidden or nearly so: its Kane energy 2|p|²/m is under 0.01 eV. The first transition at that point whose mean Kane energy is 1 eV or more lies 2.92 eV higher.", "Direct absorption that is under 1 per μm, but can still matter in a thick piece, begins at the least direct gap of 1.61 eV.", "Up to 9 eV, the mean ε₂, smoothed by 0.1 eV, has peaks of 0.18 at 3.0 eV, 4.6 at 4.6 eV, 2.7 at 5.6 eV and 8.4 at 7.9 eV.", "The mean index rises by 0.0606 from 656 to 486 nm, for an Abbe number of 18.6, which doesn't count, since the crystal absorbs at or near those wavelengths.", "Sunlight (AM1.5G) offers 31.2 mA/cm² above the band gap of 1.44 eV, of which a film 500 nm thick on a mirror, with no reflection at its front, absorbs 1.6 by direct transitions. With only the radiative loss of a perfect absorber with that gap, a film's efficiency would be 1.5%. That is as uncertain as the absorption near the edge.", "The shift exceeds the gap that it corrects, so the strength of the absorption near the edge is uncertain. Where that absorption is strong, the index is uncertain too, even at long wavelengths. In a magnet one shift for all transitions is crude, and those within an ion's own shell, which colour many such crystals, are missing. With Tl, spin–orbit coupling could lower the edge by anything from almost nothing to about 1.2 eV, and no value from this spectrum is corrected for that. If p, d or f levels of Tl form a band edge, spin–orbit coupling mixes them, which can brighten a weak or forbidden transition, though not one that parity forbids.", "The remaining notes are on the crystal's structure and ground state.", "The crystal's relaxation began in space group Fm-3m with 9 atoms in the primitive cell, and didn't keep that symmetry."]}, "run_times": {"this_property": ["HSE06 single point with band energies (18 atoms, 3×3×3 k-mesh, bands at 5 k-points, spin-polarised): 49 s on 16 vCPUs (Intel Xeon).", "r²SCAN+rVV10 single point with independent-particle optics (18 atoms, 128 k-points, 177 bands, k·p interpolation between the k-points, spin-polarised): 53 s on 16 vCPUs (AMD EPYC).", "r²SCAN+rVV10 single point with independent-particle optics (18 atoms, 128 k-points, 1 k-point for the optics, 33 empty bands, spin-polarised): 21 s on 16 vCPUs (AMD EPYC).", "Together these used 33 vCPU-minutes."]}}